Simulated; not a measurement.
{"formula": "CdTe", "space_group": "P6_3/m", "property": "band gap under pressure", "method": {"name": "r²SCAN+rVV10, from cells of slightly less and more volume with the shape and atoms relaxed, at 0 K", "program": "dft", "known_error": "In our tests of r²SCAN on nine mostly stiff crystals without moments, the gap's dE/d ln V was on average 1.0 eV from the measured one and its dE/dP 7 meV per GPa, though a soft crystal's error per GPa can be many times that."}, "notes": ["The slopes leave out spin–orbit coupling, which can change them.", "The remaining notes are on the crystal's structure and ground state.", "The gap in r²SCAN+rVV10 is typically 20 to 30% too narrow, by our tests.", "With spin–orbit coupling a gap in r²SCAN+rVV10 is usually too narrow, so it needn't be nearer the real one than the gap without."], "structure": {"cell": {"a": 11.182, "c": 4.702}, "sites": [["Cd", "6h", 0.075, 0.4188, 0.25], ["Te", "6h", 0.0884, 0.6834, 0.25]], "relaxed_in": "r²SCAN+rVV10", "starting_structure": "a calculated one from the Alexandria database"}, "values": {"gap_slope_with_pressure_meV_per_GPa": 133, "gap_slope_with_log_volume_eV": -3.89, "least_direct_gap_slope_with_log_volume_eV": -3.89, "hydrostatic_bulk_modulus_GPa": 29.3}, "measured": ["Measured on CdTe (F-43m): bulk modulus 42.4 GPa.", "Measured on CdTe (zincblende, F-43m): bulk modulus 42 GPa.", "Measured on CdTe (zincblende, F-43m): bulk modulus 42 GPa (powder, high-pressure XRD).", "Measured on CdTe (F-43m): pressure slope of the gap 80 meV/GPa (direct).", "Measured on CdTe (F-43m): pressure slope of the gap 80 meV/GPa.", "Measured on CdTe (F-43m): pressure slope of the gap 79 meV/GPa (electroreflection)."], "ground_state": {"method": "r²SCAN+rVV10", "program": "dft", "energy_above_hull_meV_per_atom": 138, "band_gap_eV": 1.34, "band_gap_with_spin_orbit_eV": 1.15, "magnetic_order": "none"}, "notes_on_the_results": {"notes": ["With 2% less and more volume (steps of 0.02 in ln V), and the shape and atoms relaxed, the pressure changes by +0.59 and −0.58 GPa, which is a bulk modulus of 29.3 GPa. Each 1% of volume changes a by 0.41% and c by 0.17%.", "The r²SCAN+rVV10 gap changes by +77 meV when squeezed and by −78 meV when stretched, so dE/d ln V is −3.89 eV and dE/dP is 132.9 meV per GPa.", "The gap stays direct, so the least direct gap has nearly the same slope.", "The remaining notes are on the crystal's structure and ground state.", "The crystal lies 138 meV per atom above another structure of this formula, a measured one (COD 9008840) in space group F-43m."]}, "run_times": {"this_property": ["r²SCAN+rVV10 relaxation in a fixed cell, 7 runs (12 atoms, 128 k-points): from 7 s (1 step) to 66 s (5 steps) on 16 vCPUs, summing to 3.7 min.", "r²SCAN+rVV10 single point with band energies, 3 runs (12 atoms, 20 k-points, bands at 28 k-points): 9 to 14 s each on 16 vCPUs (Intel Xeon), summing to 35 s.", "Together these used 68 vCPU-minutes."]}}